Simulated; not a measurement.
{"formula": "NbCoIrZn", "space_group": "F-43m", "property": "magnetic moments under pressure", "method": {"name": "r²SCAN, from cells of slightly less and more volume with the shape and atoms relaxed, at 0 K", "program": "dft", "known_error": "In our tests of r²SCAN on three strongly magnetic metals, the net moment's fall with pressure was within 12% of the measured one in two of them, but three times too small in YFe₂, and in 29 crystals whose d ln m/d ln V was 1 or more, another meta-GGA found no magnetic order in half, and typically differed by a factor of two in the rest."}, "notes": ["The values leave out spin–orbit coupling.", "The remaining notes are on the crystal's structure and ground state.", "r²SCAN can give a metal moments that are too large, or that the real one lacks, and can choose the wrong order."], "caution": "The crystal's structure or ground state is in some doubt; see the notes after the results.", "values": {"log_moment_slope_with_log_volume": 1.1, "hydrostatic_bulk_modulus_GPa": 217}, "structure": {"cell": {"a": 6.098}, "sites": [["Nb", "4a", 0, 0, 0], ["Co", "4c", 0.25, 0.25, 0.25], ["Ir", "4d", 0.75, 0.75, 0.75], ["Zn", "4b", 0.5, 0.5, 0.5]], "relaxed_in": "r²SCAN", "starting_structure": "a calculated one from the Open Quantum Materials Database"}, "ground_state": {"method": "r²SCAN", "program": "dft", "energy_above_hull_meV_per_atom": 0, "magnetic_order": "antiferromagnetic"}, "notes_on_the_results": {"notes": ["With 2% less and more volume (steps of 0.02 in ln V), and the shape and atoms relaxed, in the same magnetic order, the pressure changes by +4.54 and −4.14 GPa, which is a bulk modulus of 217 GPa.", "The integral of the spin density's size, which is 0.50 μB per atom, changes by −2.21% when squeezed and by +2.18% when stretched, so d ln m/d ln V is 1.10.", "The remaining notes are on the crystal's structure and ground state.", "In its magnetic order, a distortion strains the crystal by up to 0.4%, which is averaged out in the structure that is given."]}, "run_times": {"this_property": ["r²SCAN relaxation in a fixed cell, 5 runs (8 atoms, 768 k-points, spin-polarised, 1 step): 20 to 26 s each on 16 vCPUs (Intel Xeon), summing to 1.9 min."]}}